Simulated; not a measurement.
{"series": "Capture at the levels of Ca_Al–Cl_O in α-Al₂O₃", "what_changes": "the charge", "about": "These values are gathered from the members' own records, and the series may have further members that aren't given here. A pair of members is compared in the methods that have both. The methods disagree on it if two put it in opposite orders, each by more than any stated margin, and it's otherwise too close to tell if one is within that margin. Signs are counted likewise. A percentage is null where the mean size is within the margin. Agreement between methods doesn't show that they're right.", "quantities": [{"quantity": "the level above the valence band, in eV", "methods_and_checks": ["DFT, in supercells of 120 to 224 sites, with the screened hybrid HSE06, r²SCAN with 1/ε∞ of exact exchange (DD-r²SCAN), the middle-range hybrid HISS and plain r²SCAN. Each has its own band edges and its own curves, along the line between the two charges' minima. A small v is a vacancy. HSE06's levels passed their lab check, missing 55 measured ones, mostly in Si, Ge and GaN, by 0.13 eV on average (10% of the gap), while HISS's and r²SCAN's failed it. HSE06's differences within a host missed by 0.14 eV, nearly their own mean size, its only three in oxides were about 0.4 eV too shallow, and no gate oxide or silicon nitride was checked."], "members": [{"member": "(+2/+1)", "note": "Its own record has further notes. It's outside the gap in r²SCAN.", "HSE06": 0.32, "DD-r²SCAN": 1.29, "HISS": 0.75, "r²SCAN": -0.26}, {"member": "(+1/0)", "HSE06": 0.84, "DD-r²SCAN": 1.81, "HISS": 1.27, "r²SCAN": 0.23}], "agreement": {"margin": 0.03, "all methods": {"on_each_pair's_order": {"disagree": 0}}, "DD-r²SCAN against HSE06": {"on_each_member's_sign": {"disagree": 0}, "on_each_pair's_order": {"disagree": 0}, "mean_difference": 0.97, "mean_absolute_difference_as_percent_of_the_mean_size": 167.2, "mean_absolute_difference_in_changes_between_members_as_percent_of_their_mean_size": 0.0}, "HISS against HSE06": {"on_each_member's_sign": {"disagree": 0}, "on_each_pair's_order": {"disagree": 0}, "mean_difference": 0.43, "mean_absolute_difference_as_percent_of_the_mean_size": 74.1, "mean_absolute_difference_in_changes_between_members_as_percent_of_their_mean_size": 0.0}, "r²SCAN against HSE06": {"on_each_pair's_order": {"disagree": 0}, "mean_difference": -0.595, "mean_absolute_difference_as_percent_of_the_mean_size": 102.6, "mean_absolute_difference_in_changes_between_members_as_percent_of_their_mean_size": 5.8}}}, {"quantity": "the mean of the two charges' relaxation energies, in eV", "methods_and_checks": ["DFT, in supercells of 120 to 224 sites, with the screened hybrid HSE06, r²SCAN with 1/ε∞ of exact exchange (DD-r²SCAN), the middle-range hybrid HISS and plain r²SCAN. Each has its own band edges and its own curves, along the line between the two charges' minima. A small v is a vacancy. These missed their lab check: 20 in HSE06, mostly in GaN, were too large by 0.17 eV on average (53% of their mean), as an offset and not a factor, though changes within a host were good to 28%."], "members": [{"member": "(+2/+1)", "note": "Its own record has further notes. HSE06's, HISS's and r²SCAN's rest on an extended curve.", "HSE06": 1.4, "DD-r²SCAN": 1.7, "HISS": 1.73, "r²SCAN": 0.79}, {"member": "(+1/0)", "note": "HSE06's and r²SCAN's rest on an extended curve.", "HSE06": 1.52, "DD-r²SCAN": 1.75, "HISS": 1.74, "r²SCAN": 1.05}], "agreement": {"margin": 0.03, "all methods": {"on_each_member's_sign": {"disagree": 0}, "on_each_pair's_order": {"agree": 0, "disagree": 0}}, "DD-r²SCAN against HSE06": {"on_each_member's_sign": {"disagree": 0}, "on_each_pair's_order": {"disagree": 0}, "mean_difference": 0.265, "mean_absolute_difference_as_percent_of_the_mean_size": 18.2, "mean_absolute_difference_in_changes_between_members_as_percent_of_their_mean_size": 58.3}, "HISS against HSE06": {"on_each_member's_sign": {"disagree": 0}, "on_each_pair's_order": {"agree": 0, "disagree": 0}, "mean_difference": 0.275, "mean_absolute_difference_as_percent_of_the_mean_size": 18.8, "mean_absolute_difference_in_changes_between_members_as_percent_of_their_mean_size": 91.7}, "r²SCAN against HSE06": {"on_each_member's_sign": {"disagree": 0}, "on_each_pair's_order": {"disagree": 0}, "mean_difference": -0.54, "mean_absolute_difference_as_percent_of_the_mean_size": 37.0, "mean_absolute_difference_in_changes_between_members_as_percent_of_their_mean_size": 116.7}}}, {"quantity": "the classical barrier to capturing a hole, in eV, where the level is in the gap and the curves give one under 2.5", "methods_and_checks": ["DFT, in supercells of 120 to 224 sites, with the screened hybrid HSE06, r²SCAN with 1/ε∞ of exact exchange (DD-r²SCAN), the middle-range hybrid HISS and plain r²SCAN. Each has its own band edges and its own curves, along the line between the two charges' minima. A small v is a vacancy. These missed their lab check: half of 16 in HSE06 were 0.12 to 2.3 eV where the measured activation energy is under 0.09, so a high one doesn't show that the real capture is slow."], "members": [{"member": "(+2/+1)", "note": "Its own record has further notes. HISS's rests on an extended curve.", "DD-r²SCAN": 0.01}, {"member": "(+1/0)", "note": "HSE06's, DD-r²SCAN's and r²SCAN's rest on an extended curve.", "HSE06": 0.05, "DD-r²SCAN": 0.02, "HISS": 0.02}]}]}